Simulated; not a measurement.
{"formula": "SbBO3", "space_group": "Cc", "property": "large polarons", "method": {"name": "r²SCAN+rVV10, by Fröhlich's model and Feynman's solution of it, from the band masses, the Born charges and the vibrations at Γ, with the response to a field in r²SCAN", "program": "dft", "known_error": "In our tests on six simple semiconductors and halides, the electrons' coupling lay within 20% of the value that follows from measurements in five (listed by Devreese, arXiv:cond-mat/0004497) and was half of it in CuCl (whose measured phonon we took from memory), and holes, edges of d or f bands and compounds of Pb, Bi or Po weren't tested."}, "notes": ["Spin–orbit coupling is left out. Where an edge is made of the levels of Sb, other than s levels, it can change that carrier's mass severalfold, and the other values change with the mass.", "Masses are in electron masses, at the polar phonons' energy from each band edge, and α is the Fröhlich coupling. The model leaves out short-range forces, which can trap a carrier whatever its α.", "Here k is in the reciprocal vectors of the cell that is given.", "The remaining notes are on the crystal's structure and ground state.", "The gap in r²SCAN+rVV10 is typically 20 to 30% too narrow, by our tests."], "structure": {"cell": {"a": 4.904, "b": 8.783, "c": 6.389, "beta": 96.12}, "sites": [["Sb", "4a", 0, 0.1587, 0], ["B", "4a", 0.0065, 0.473, 0.8324], ["O", "4a", 0.0665, 0.3219, 0.7949], ["O", "4a", 0.1972, 0.4188, 0.2935], ["O", "4a", 0.2555, 0.0073, 0.894]], "relaxed_in": "r²SCAN+rVV10", "starting_structure": "a calculated one from the Alexandria database"}, "values": {"electron_frohlich_coupling": 2.68, "electron_polaron_binding_meV": 191, "electron_polaron_mass_m_e": 2.6, "hole_frohlich_coupling": 2.56, "hole_polaron_binding_meV": 178, "hole_polaron_mass_m_e": 2.3, "mean_longitudinal_polar_phonon_meV": 67}, "ground_state": {"method": "r²SCAN+rVV10", "program": "dft", "energy_above_hull_meV_per_atom": 93, "magnetic_order": "none"}, "notes_on_the_results": {"notes": ["ε∞ is 3.58 and ε₀ is 7.70, and 1/ε∞ − 1/ε₀, as a mean over directions, is 0.148. The longitudinal polar modes that screen most lie between 22 and 170 meV. One mean stands for them only roughly.", "Electrons, at a point near k = (0.53, 0, 0): the conductivity mass is 1.4, and α uses ⟨√m⟩² = 1.4. Summed over the polar modes, α is 2.68, and with a mean phonon of 69 meV the length √(ħ/2mω) is 6.2 Å. The polaron is bound by 191 meV, and its mass is 2.6. With the band's anisotropy, the coupling adds to the polaron's mass, to first order, as α = 3.24 would in a round band. By direction and band, the masses run from about 0.70 to 6.7 or more, so one mass stands for them only roughly. The band is no ellipsoid, and by a rough estimate its warping could change the polaron's mass by a tenth to a fifth. Another valley at the zone-boundary point k = (0, 1, 0), 0.08 eV further from the gap, is left out.", "Holes, at a point near k = (0.3, 0, 0.25): the conductivity mass is 1.3, and α uses ⟨√m⟩² = 1.3. Summed over the polar modes, α is 2.56, and with a mean phonon of 67 meV the length √(ħ/2mω) is 6.7 Å. The polaron is bound by 178 meV, and its mass is 2.3.", "Each band within 0.12 eV of an edge is calculated out to 0.4 Å⁻¹ from it, and interpolated smoothly between the calculated directions. The conductivity mass is from the carriers' mean squared speed in those bands, by Boltzmann's weights. Their kT is set to two fifths of the phonons' energy, so that a parabolic band's current would be carried at that energy.", "For the coupling and the range of masses, a band is taken as a parabola in each direction, which understates α and the polaron's mass where it flattens further out. Where it doesn't reach the phonons' energy, the parabola is fitted where it comes nearest to that, and is rough. In the coupling, a split-off band counts by its Boltzmann factor at 300 K, or is left out if it's over 0.04 eV away and flat in some direction. A polaron's mass is the conductivity mass times the factor that Feynman's whole solution gives for the ellipsoid that best fits its band.", "The remaining notes are on the crystal's structure and ground state.", "Another structure of this formula, one built by analogy with a form of BiBO₃, in space group P2_1/c, lies 59 meV per atom below the crystal."]}, "run_times": {"this_property": ["r²SCAN+rVV10 finite-difference Γ-point phonons with their ground state (10 atoms, 75 k-points): 33 s on 16 vCPUs (AMD EPYC).", "r²SCAN DFPT permittivity and Born charges with their ground state (10 atoms, 75 k-points, further k-points of its own for the field's response): 9 s on 16 vCPUs (AMD EPYC).", "r²SCAN+rVV10 single point with band energies, 2 runs (10 atoms, 75 k-points, bands at 197 k-points): 5 to 11 s each on 16 vCPUs.", "r²SCAN+rVV10 single point with band energies, 5 runs (10 atoms, 75 k-points): from 8 s (bands at 5 k-points) to 15 s (bands at 1 k-point) on 4 vCPUs (Intel Xeon), summing to 52 s.", "Together these used 19 vCPU-minutes."]}}